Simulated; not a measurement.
{"formula": "K2PdSe2", "space_group": "Immm", "property": "large polarons", "method": {"name": "r²SCAN+rVV10, by Fröhlich's model and Feynman's solution of it, from the band masses, the Born charges and the vibrations at Γ, with the response to a field in r²SCAN", "program": "dft", "known_error": "In our tests on six simple semiconductors and halides, the electrons' coupling lay within 20% of the value that follows from measurements in five (listed by Devreese, arXiv:cond-mat/0004497) and was half of it in CuCl (whose measured phonon we took from memory), and holes, edges of d or f bands and compounds of Pb, Bi or Po weren't tested."}, "notes": ["Spin–orbit coupling is left out. Where an edge is made of the levels of Se, other than s levels, it can change that carrier's mass severalfold, and the other values change with the mass.", "Masses are in electron masses, at the polar phonons' energy from each band edge, and α is the Fröhlich coupling. The model leaves out short-range forces, which can trap a carrier whatever its α.", "Here k is in the reciprocal vectors of the cell that is given."], "caution": "Some of these results are doubtful; see the notes after them.", "values": {"electron_frohlich_coupling": 1.49, "electron_polaron_binding_meV": 31, "electron_polaron_mass_m_e": 0.76, "hole_frohlich_coupling": null, "hole_polaron_binding_meV": null, "hole_polaron_mass_m_e": null, "mean_longitudinal_polar_phonon_meV": 20}, "structure": {"cell": {"a": 3.752, "b": 7.364, "c": 9.572}, "sites": [["K", "4i", 0, 0, 0.3033], ["Pd", "2b", 0, 0.5, 0.5], ["Se", "4g", 0, 0.2227, 0]], "relaxed_in": "r²SCAN+rVV10", "starting_structure": "a calculated one from the Materials Project"}, "ground_state": {"method": "r²SCAN+rVV10", "program": "dft", "energy_above_hull_meV_per_atom": 0, "magnetic_order": "none"}, "notes_on_the_results": {"notes": ["ε∞ is 5.92 and ε₀ is 9.04, and 1/ε∞ − 1/ε₀, as a mean over directions, is 0.0630. The longitudinal polar modes that screen most lie between 14 and 30 meV.", "Electrons, at a point near k = (0.27, 0.5, 0): the conductivity mass is 0.54, and α uses ⟨√m⟩² = 0.69. Summed over the polar modes, α is 1.49, and with a mean phonon of 20 meV the length √(ħ/2mω) is 16.6 Å. The polaron is bound by 30.5 meV, and its mass is 0.76. With the band's anisotropy, the coupling is taken to add to the polaron's mass as α = 1.80 would in a round band. By direction and band, the masses run from about 0.34 to 5.2 or more, so one mass stands for them only roughly.", "Holes, at the zone-boundary point k = (0, 0, 1): the conductivity mass is 1.9, and α uses ⟨√m⟩² = 2.1. Summed over the polar modes, α is 2.56, and with a mean phonon of 20 meV the length √(ħ/2mω) is 9.5 Å. The polaron is bound by 52.9 meV, and its mass is 3.4. By direction and band, the masses run from about 1.4 to 7.4 or more, so one mass stands for them only roughly. None of these numbers for the holes counts as a value, since in r²SCAN+rVV10 another valley at a point near k = (0.46, 0, 0), or a flat stretch of the band, lies within 0.05 eV of their edge, and the model leaves that out.", "With so narrow a calculated gap, ε∞ and a light band's mass can be far off, and the polarons' values with them.", "The remaining notes are on the crystal's structure and ground state.", "Learned potentials relaxed some other structures of this formula and put them higher, and DFT didn't calculate them, so one may still be lower.", "At its size, the gap in r²SCAN+rVV10 is typically 20 to 40% too narrow, by our tests, and can be under half the real one."]}, "run_times": {"this_property": ["r²SCAN+rVV10 finite-difference Γ-point phonons with their ground state (5 atoms, 135 k-points): 26 s on 16 vCPUs (AMD EPYC).", "r²SCAN DFPT permittivity and Born charges with their ground state (5 atoms, 135 k-points, further k-points of its own for the field's response): 55 s on 4 vCPUs (AMD EPYC).", "r²SCAN+rVV10 single point with band energies (5 atoms, 72 k-points, bands at 393 k-points): 9 s on 16 vCPUs (AMD EPYC).", "r²SCAN+rVV10 single point with band energies, 5 runs (5 atoms, 72 k-points): from 6 s (bands at 1 k-point) to 10 s (bands at 70 k-points) on 4 vCPUs (AMD EPYC), summing to 41 s.", "Together these used 16 vCPU-minutes."]}}